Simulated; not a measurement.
{"formula": "MgTiO3", "space_group": "R-3", "property": "relaxed structure and ground state", "method": {"name": "revPBE", "program": "dft", "in_general": "The crystal is relaxed with density functional theory in a plane-wave PAW code, using revPBE, a GGA functional, with spin. DFT starts from a learned potential's guess (PET-MAD or PET-OMat) where that lies near the starting structure, and from the starting structure too where the guess goes far. A few collinear magnetic orders are tried wherever a moment survives, and the relaxation keeps the starting symmetry unless such an order lowers it. All this is at 0 K, for perfectly ordered crystals, without zero-point energy, spin–orbit coupling, a Hubbard U or long-range dispersion forces."}, "values": {"volume_Å3_per_atom": 10.75, "density_g_per_cm3": 3.71, "formation_energy_eV_per_atom": -2.795, "band_gap_eV": 3.57, "least_direct_gap_eV": 3.59, "magnetic_order": "none"}, "structure": {"cell": {"a": 5.129, "c": 14.16}, "sites": [["Mg", "6c", 0, 0, 0.1452], ["Ti", "6c", 0, 0, 0.3568], ["O", "18f", 0.0156, 0.3718, 0.9203]], "relaxed_in": "revPBE", "starting_structure": "a measured one from the Crystallography Open Database", "before_relaxation": {"space_group": "R-3", "cell": {"a": 5.054, "c": 13.898}, "sites": [["Mg", "6c", 0, 0, 0.1444], ["Ti", "6c", 0, 0, 0.355], ["O", "18f", 0.0174, 0.3726, 0.9203]]}}, "measured": ["Measured at an unlisted temperature: a = 5.054 Å and c = 13.898 Å (Yamanaka, American Mineralogist, 2005; COD 9003758). The relaxed volume is 4.9% larger. In the measured cell, the relaxed fractional coordinates put every atom within 0.03 Å of its measured place."], "notes_on_the_results": {"notes": ["Relaxed MgTiO₃: space group R-3, 10 atoms in the primitive cell, 10.75 Å³ per atom, 3.71 g/cm³", "Neighbours: Mg has 6 O (3 at 2.09 and 3 at 2.20 Å) [MgO₆ octahedron, angles 77 to 102°]. Ti has 6 O (3 at 1.88 and 3 at 2.15 Å) [TiO₆ octahedron, uneven bonds, angles 79 to 103°]. O has 2 Ti at 1.88 and 2.15 Å and 2 Mg at 2.09 and 2.20 Å. The shortest Mg–Ti distance is 3.00 Å, Mg–Mg 3.02 Å and Ti–Ti 3.03 Å.", "Formation energy: −2.795 eV per atom, from hcp Mg (space group P6_3/mmc), hcp Ti (space group P6_3/mmc) and O₂ molecules.", "Magnetism: no moments survive from a start with parallel spins.", "Band gap (revPBE): 3.57 eV, indirect, from a point near k = (0.42, −0.4, 0.34) to a point near k = (0.13, 0.36, 0.44). At their nearest, the two edges' k-points lie 0.19 Å⁻¹ apart. The least direct gap is 3.59 eV, at a point near k = (0.02, 0.43, 0.32). Here k is in the reciprocal axes of the conventional cell."]}, "run_times": {"this_calculation": ["revPBE single point, 2 runs (10 atoms): 4 s (432 k-points) and 10 s (98 k-points, spin-polarised) on 4 vCPUs (Intel Xeon).", "revPBE relaxation (10 atoms, 98 k-points, 8 steps): 9 s on 4 vCPUs (Intel Xeon).", "revPBE single point with band energies, 3 runs (10 atoms, 98 k-points): from 2 s (bands at 30 k-points) to 4 s (bands at 92 k-points) on 4 vCPUs (Intel Xeon), summing to 9 s.", "Together these used 2.1 vCPU-minutes."]}}